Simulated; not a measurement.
{"reaction": "[Fe(C₂O₄)(H₂O)₄]⁺ + C₂O₄²⁻ ⇌ [Fe(C₂O₄)₂(H₂O)₂]⁻ + 2 H₂O", "what": "Binding of C₂O₄²⁻, to give Fe(III) with 2 × oxalate, at a net charge of −1", "ligand": {"name": "oxalate", "as_a_neutral_molecule": "C₂H₂O₄", "SMILES_without_its_movable_protons,_and_with_its_donors_numbered": "[O-:1]C(=[O:2])C([O-:3])=[O:4]"}, "about": "An equilibrium in water at 25 °C and infinite dilution, of the sort that decides what wet etches, cleans and polishes dissolve and keep in solution. A complex here has one central atom, and is given in its lowest form found, with whatever number of bound waters that has. Ions and ligands are crossed to fill series, so many of these species would really precipitate, polymerise or react further, or form too slowly to be seen, and none of that is considered.", "series": ["Binding of C₂O₄²⁻, to give M(III) with 2 × oxalate, at a net charge of −1", "Binding of L, with a charge of −2, to give Fe(III) with 2 × L, at a net charge of −1", "Binding of C₂O₄²⁻, to give Fe(III) with n × oxalate, at a net charge of +3 − 2n"], "method": {"solvent": "There are two models of the water, both inside a continuum. The fuller one gives each solute 12 explicit outer waters, beyond any that are bound to its centre. The other has no outer waters. The continuum has no hydrogen bonds, and hydrates small or highly charged ions too weakly, so without outer waters a reaction that neutralises charge is often too favourable by many powers of ten.", "structures": "The learned potential OrbMol-v2, with a cheap continuum and corrections from DFT, searched the number of bound waters, the donors, the protons' places, the shape and the conformation. The lowest forms were then relaxed in B3LYP-D4 by PySCF, in C-PCM water with SMD's radii, with def2-SVP on H to F, def2-TZVP on heavier atoms (less the main groups' f functions), and diffuse functions on N, chalcogens and halogens. They were ranked by their free energy in ωB97M-V, the main method, less 8 kJ/mol for each bound water, which is our estimate of its gain from outer waters. The lowest was given outer waters, as were any close second and any likely form with one or two more bound waters, which may last only among outer ones. The lowest of those was then taken, by that method and the potential's vibrations, or by DFT's own where those were in doubt. It's used in every method. The model with no outer waters uses the form from which that cluster was begun, which needn't be its own lowest. Except under its clusters, a species is described below as it is with no outer waters.", "outer_waters": "The learned potential searched about 250 arrangements of the outer waters on that form, and B3LYP-D4 relaxed the whole of the likeliest cluster in which the solute keeps its protons and ligands. Its vibrations are from one-sided differences of DFT's forces, less the potential's estimate of their anharmonic error. A solute X has the chemical potential of X(H₂O)₁₂, less that of (H₂O)₁₂ at a twelfth of the liquid's concentration. One minimum so stands for the liquid's many arrangements. Bound waters may come off as it relaxes, which leaves more than 12 outer ones, and those further ones are subtracted at water's own chemical potential. The solute's conformation isn't searched again among the waters, so it may keep an inner hydrogen bond that they would really open. A free ligand, or an ion with only water's ligands, usually has the mean of two or three independent searches. Any CCSD(T) value with outer waters is ωB97M-V's, plus what CCSD(T) changes in the reaction without them, in which each proton is for this counted as H₃O⁺ less H₂O. There is none if a species has another form among the waters.", "free_energies": "All methods share the terms for nuclear motion: a rigid rotor with B3LYP-D4's unscaled harmonic vibrations, from differences of its forces, with Grimme's free-rotor entropy for modes under about 100 cm⁻¹. Small imaginary wavenumbers, which waters' nearly free turns often give, count as real. The terms include the spin's multiplicity and the symmetry number, which for a complex and its clusters is that of its donors on the nearest ideal polyhedron, halved if it's chiral and its ligand isn't. A linear complex has the whole molecule's, if that is larger. Other forms, conformers and orbital degeneracy aren't counted. Solutes are at 1 mol/L, and water is the pure liquid.", "stand_ins": "So it searched again, with a closed-shell element standing in for the centre, for the forms of [Fe(C₂O₄)(H₂O)₄]⁺, and for the forms and outer waters of [Fe(C₂O₄)₂(H₂O)₂]⁻. DFT relaxed both results with the real element, and the second was taken if it was clearly lower or a new form.", "energies": "Final energies are single points by PySCF, in the def2-TZVPD basis with density fitting, in SMD's continuum of water at 25 °C, with SMD18's radii for Br and I and at least 2 Å for each metal. Elements past Kr have def2's scalar-relativistic core potentials, and there is no other relativity, no spin–orbit coupling and no counterpoise correction. The second continuum is C-PCM, with 1.2 times the van der Waals radii (1.32 Å for H, and at least 2.4 Å for metals) and no surface tensions. The values in a vacuum are on the same structures. There most ions with two or more negative charges don't bind their last electrons, which only the basis holds in. Open shells are unrestricted. Several fillings of the centre's open shell were tried where its levels lie close.", "water": "With outer waters, a water molecule's chemical potential is the step from (H₂O)₁₂ to (H₂O)₁₃, by the means of about 16 searches of each. Without them, it's that of one molecule in the continuum, at 55.34 mol/L.", "properties": "Charges, spins and Wiberg's bond orders are of ωB97M-V's orbitals in SMD, in intrinsic atomic orbitals that are built on the free atoms' Hartree–Fock orbitals. The frontier levels are that calculation's too, where the lowest empty one is often a diffuse state, and the dipole is about the centre of mass.", "tests": "Of 464 species that were searched again with twice the starts, 13 came out over 14 kJ/mol lower with outer waters, which is 2.5 powers of ten in a constant, and 13 as much higher. The largest fall was 25 kJ/mol. Of 925 searches of outer waters on ions that had several, 1 ended over 25 kJ/mol above their middle one, or the lower of two. Such a stray is left out, but wouldn't be noticed in a complex with a ligand, which nearly always has only one. In 189 reactions with no outer waters, ωB97M-V/def2-QZVPPD was 2.9 kJ/mol from the main method on average (4.2% of their free energies' mean size). In 189 reactions with no outer waters, ωB97M-V by Psi4 was 0.9 kJ/mol from the main method on average (1.3% of their free energies' mean size).", "runs": "The runs below include those on rival forms, whose warnings needn't apply to the forms that are used."}, "results": [{"model": "with 12 outer waters", "equation": "[Fe(C₂O₄)(H₂O)₄]⁺ + C₂O₄²⁻ ⇌ [Fe(C₂O₄)₂(H₂O)₂]⁻ + 2 H₂O", "known_error": "Against 553 binding constants that were measured, or follow from measured constants, ωB97M-V's values with 12 outer waters were 2.5 powers of ten off on average (50% of their mean size), with a mean error of +1.8. The other methods' average misses were: PBE0-D3(BJ) 3.3, r²SCAN-D4 2.9, CCSD(T) 2.5 (on 131). Between like-charged cases that differ only in the ion or the ligand, the 2741 changes were off by 67% of their measured mean size, and 92% of the 1754 of a power of ten or more had the right sign. Within one oxidation state, the 2708 changes were off by 67% of their measured mean size, and 92% of the 1736 of a power of ten or more had the right sign. The check of ωB97M-V, whose marks were 2 powers of ten, 50% and 85%, was missed. For the 172 with a ligand that we class, like this one, as binding by two donors, the mean error was +2.3, with a standard deviation of 1.8. For the 7 with this case's charges, the mean error was +0.3, with a standard deviation of 2.8. For the 19 with this ion, the mean error was +2.4, with a standard deviation of 4.2. For the 9 with this ligand, the mean error was +1.9, with a standard deviation of 1.5.", "scatter": "Independent searches of one solute's outer waters scatter by about 6 kJ/mol, which here is a standard deviation of about 1.5 in the value.", "log₁₀ K of binding": {"ωB97M-V": 9.1, "PBE0-D3(BJ)": 9.7, "r²SCAN-D4": 8.7}, "agreement": "The 3 methods agree in sign, and span 1.0, or 11% of ωB97M-V's value. They share the structures and the model of the water, whose errors aren't in that spread."}, {"model": "with no outer waters", "equation": "[Fe(C₂O₄)(H₂O)₄]⁺ + C₂O₄²⁻ ⇌ [Fe(C₂O₄)₂(H₂O)₂]⁻ + 2 H₂O", "known_error": "Against 553 binding constants that were measured, or follow from measured constants, ωB97M-V's values with no outer waters were 9.3 powers of ten off on average (185% of their mean size), with a mean error of +9.3. The other methods' average misses were: PBE0-D3(BJ) 10.0, r²SCAN-D4 10.1, LC-ωPBE-D3(BJ) 10.4, CCSD(T) 9.1 (on 188). Between like-charged cases that differ only in the ion or the ligand, the 2741 changes were off by 121% of their measured mean size, and 93% of the 1754 of a power of ten or more had the right sign. Within one oxidation state, the 2708 changes were off by 120% of their measured mean size, and 93% of the 1736 of a power of ten or more had the right sign. The check of ωB97M-V, whose marks were 2 powers of ten, 50% and 85%, was missed. For the 172 with a ligand that we class, like this one, as binding by two donors, the mean error was +9.8, with a standard deviation of 4.6. For the 7 with this case's charges, the mean error was +9.1, with a standard deviation of 3.3. For the 19 with this ion, the mean error was +18.2, with a standard deviation of 9.7. For the 9 with this ligand, the mean error was +8.8, with a standard deviation of 1.9.", "log₁₀ K of binding": {"ωB97M-V": 20.5, "PBE0-D3(BJ)": 20.4, "r²SCAN-D4": 21.0, "LC-ωPBE-D3(BJ)": 20.8}, "agreement": "The 4 methods agree in sign, and span 0.6, or 3% of ωB97M-V's value. They share the structures and the model of the water, whose errors aren't in that spread.", "in_another_continuum": {"ωB97M-V in C-PCM": 29.5}}], "free_energy's_parts_kJ_per_mol": {"ωB97M-V energy in a vacuum": -1135.7, "ωB97M-V SMD solvation": 1029.1, "B3LYP-D4 nuclear motion, with spin and symmetry": -10.2, "total with no outer waters": -116.8, "ωB97M-V change to the model with outer waters": 65.0, "total with 12 outer waters": -51.9}, "species": [{"species": "[Fe(C₂O₄)(H₂O)₄]⁺", "spin": "sextet", "spins_tried": ["sextet"], "ωB97M-V_⟨S²⟩": 8.755, "coordination_number": 6, "shape": "octahedral", "opposite_each_other": ["H₂O and H₂O", "H₂O and carboxyl O of C₂O₄", "H₂O and carboxyl O of C₂O₄"], "bonds_to_the_centre": [{"donor": "carboxyl O of C₂O₄", "B3LYP-D4_lengths_Å": [1.952, 1.974], "ωB97M-V_bond_orders": [0.4, 0.37]}, {"donor": "H₂O", "B3LYP-D4_lengths_Å": [2.078, 2.083, 2.083, 2.086], "ωB97M-V_bond_orders": [0.21, 0.23, 0.23, 0.21]}], "ωB97M-V_charges_e": {"Fe": 1.95, "C₂O₄": -1.48, "H₂O, on average": 0.13}, "ωB97M-V_spin_on_the_centre": 4.35, "most_positive_proton": {"on": "O", "ωB97M-V_charge_e": 0.452, "B3LYP-D4_bond_length_Å": 0.973}, "ωB97M-V_levels_eV": {"highest filled": -10.288, "lowest empty": -1.857}, "ωB97M-V_dipole_D": 29.3, "ωB97M-V_SMD_solvation_energy_kJ_per_mol": -542.9, "B3LYP-D4_zero_point_energy_kJ_per_mol": 328.5, "symmetry_number": 2, "searched": {"relaxations by the learned potential": 880, "constitutions ranked by DFT": 101, "forms that DFT began to relax": 18}, "its_clusters_with_outer_waters": [{"hydrogen_bonds_given_to_the_outer_waters": 8, "hydrogen_bonds_taken_from_them": 4, "ωB97M-V_charge_on_them_e": 0.52, "B3LYP-D4_bonds_to_the_centre_Å": {"carboxyl O of C₂O₄": [1.977, 2.025], "H₂O": [2.014, 2.02, 2.106, 2.108]}, "ωB97M-V_chemical_potential_less_that_with_no_outer_waters_kJ_per_mol": -50.6}]}, {"species": "C₂O₄²⁻", "spin": "singlet", "ωB97M-V_most_negative_donor's_charge_e": -0.78, "ωB97M-V_levels_eV": {"highest filled": -8.676, "lowest empty": 1.176}, "ωB97M-V_dipole_D": 0.0, "ωB97M-V_SMD_solvation_energy_kJ_per_mol": -932.7, "B3LYP-D4_zero_point_energy_kJ_per_mol": 61.3, "symmetry_number": 4, "searched": {"relaxations by the learned potential": 176, "constitutions ranked by DFT": 1, "forms that DFT began to relax": 2}, "its_clusters_with_outer_waters": [{"hydrogen_bonds_given_to_the_outer_waters": 0, "hydrogen_bonds_taken_from_them": 8, "ωB97M-V_charge_on_them_e": -0.58, "ωB97M-V_chemical_potential_less_that_with_no_outer_waters_kJ_per_mol": -24.8}, {"hydrogen_bonds_given_to_the_outer_waters": 0, "hydrogen_bonds_taken_from_them": 8, "ωB97M-V_charge_on_them_e": -0.53, "ωB97M-V_chemical_potential_less_that_with_no_outer_waters_kJ_per_mol": -19.6}, {"hydrogen_bonds_given_to_the_outer_waters": 0, "hydrogen_bonds_taken_from_them": 8, "ωB97M-V_charge_on_them_e": -0.59, "ωB97M-V_chemical_potential_less_that_with_no_outer_waters_kJ_per_mol": -25.5}]}, {"species": "[Fe(C₂O₄)₂(H₂O)₂]⁻", "spin": "sextet", "spins_tried": ["sextet"], "ωB97M-V_⟨S²⟩": 8.755, "coordination_number": 6, "shape": "octahedral", "opposite_each_other": ["H₂O and carboxyl O of C₂O₄", "H₂O and carboxyl O of C₂O₄", "carboxyl O of C₂O₄ and carboxyl O of C₂O₄"], "bonds_to_the_centre": [{"donor": "carboxyl O of C₂O₄", "B3LYP-D4_lengths_Å": [1.991, 1.999, 2.006, 2.009], "ωB97M-V_bond_orders": [0.34, 0.33, 0.3, 0.3]}, {"donor": "H₂O", "B3LYP-D4_lengths_Å": [2.115, 2.131], "ωB97M-V_bond_orders": [0.19, 0.19]}], "ωB97M-V_charges_e": {"Fe": 1.91, "C₂O₄, on average": -1.57, "H₂O, on average": 0.11}, "ωB97M-V_spin_on_the_centre": 4.32, "most_positive_proton": {"on": "O", "ωB97M-V_charge_e": 0.445, "B3LYP-D4_bond_length_Å": 0.972}, "ωB97M-V_levels_eV": {"highest filled": -10.034, "lowest empty": -1.219}, "ωB97M-V_dipole_D": 19.6, "ωB97M-V_SMD_solvation_energy_kJ_per_mol": -384.9, "B3LYP-D4_zero_point_energy_kJ_per_mol": 266.9, "symmetry_number": 1.0, "searched": {"relaxations by the learned potential": 1848, "constitutions ranked by DFT": 166, "forms that DFT began to relax": 22}, "B3LYP-D4_harmonic_wavenumbers_cm⁻¹": "38 40 52 66 83 91 115 122 138 141 166 171 192 231 258 276 326 336 343 347 352 436 445 489 490 530 547 580 582 618 622 771 776 851 852 889 897 1278 1280 1375 1391 1573 1577 1696 1697 1700 1723 3731 3733 3807 3809", "B3LYP-D4_atoms_Å": "Fe 0.000 0.000 0.000; O 0.575 -1.293 1.422; C 0.455 -0.898 2.645; O 0.753 -1.543 3.643; C -0.131 0.548 2.770; O -0.390 1.092 1.628; O -0.306 1.064 3.867; O -0.642 1.384 -1.307; C -1.840 1.227 -1.760; O -2.407 1.954 -2.567; C -2.563 -0.032 -1.173; O -1.832 -0.700 -0.342; O -3.709 -0.312 -1.502; O 1.915 0.872 -0.220; O 0.692 -1.380 -1.469; H 2.657 0.355 0.136; H 0.127 -2.164 -1.576; H 2.169 1.117 -1.127; H 1.596 -1.715 -1.346", "its_clusters_with_outer_waters": [{"hydrogen_bonds_given_to_the_outer_waters": 4, "hydrogen_bonds_taken_from_them": 8, "ωB97M-V_charge_on_them_e": -0.03, "B3LYP-D4_bonds_to_the_centre_Å": {"carboxyl O of C₂O₄": [2.007, 2.021, 2.043, 2.049], "H₂O": [2.031, 2.049]}, "ωB97M-V_chemical_potential_less_that_with_no_outer_waters_kJ_per_mol": -27.1}], "the_first_cluster's_B3LYP-D4_atoms_Å": "Fe 0.000 0.000 0.000; O 0.755 -1.226 1.418; C 0.588 -0.891 2.646; O 0.938 -1.555 3.622; C -0.137 0.480 2.818; O -0.463 1.023 1.707; O -0.346 0.941 3.941; O -1.072 1.239 -1.159; C -2.219 0.825 -1.543; O -2.911 1.372 -2.407; C -2.695 -0.478 -0.819; O -1.808 -0.963 -0.026; O -3.813 -0.946 -1.022; O 1.646 1.172 -0.340; O 0.596 -1.233 -1.500; H 2.500 0.644 -0.315; H 0.713 -2.222 -1.353; H 1.614 1.640 -1.219; H 1.268 -0.921 -2.172; O -0.948 2.911 -3.819; H -1.040 2.669 -4.753; H -1.673 2.432 -3.361; O -3.972 0.542 -4.875; H -3.521 0.810 -4.049; H -3.359 -0.076 -5.302; O -5.737 -0.826 -3.107; H -5.098 -0.817 -2.366; H -5.237 -0.400 -3.835; O 0.191 -0.093 6.476; H 0.604 -0.965 6.395; H 0.044 0.191 5.546; O 1.509 2.289 -2.794; H 0.614 2.516 -3.160; H 2.087 3.035 -3.013; O 3.867 -0.289 -0.184; H 3.620 -1.204 0.101; H 4.288 -0.400 -1.050; O -0.226 -4.145 3.089; H 0.464 -4.816 2.970; H 0.261 -3.335 3.337; O 0.879 -3.808 -1.006; H 1.643 -3.728 -0.400; H 0.084 -3.875 -0.416; O 2.905 -2.736 0.691; H 3.245 -3.036 1.563; H 2.092 -2.243 0.946; O 3.248 -3.250 3.422; H 3.981 -2.808 3.877; H 2.478 -2.658 3.551; O -1.359 -3.730 0.567; H -1.588 -2.785 0.455; H -0.999 -3.814 1.480; O 2.231 -0.301 -3.371; H 3.171 -0.413 -3.161; H 2.056 0.664 -3.257"}], "run_times": ["a search by a learned potential (OrbMol-v2, with a cheap continuum), with single points by B3LYP-D4 in C-PCM water in PySCF, 2 runs (22 to 25 atoms): 445 to 753 s each on 16 vCPUs (AMD EPYC).", "relaxation of the likeliest forms by B3LYP-D4 in C-PCM water, in PySCF, 7 runs (22 atoms): 490 to 1,601 s each on 16 vCPUs (AMD EPYC).", "a search by a learned potential (OrbMol-v2, with a cheap continuum), with single points and forces by B3LYP-D4 in C-PCM water in PySCF, 4 runs (22 to 25 atoms): 943 to 1,706 s each on 16 vCPUs (AMD EPYC, Intel Xeon).", "a search by a learned potential (OrbMol-v2, with a cheap continuum and a closed-shell stand-in for the centre), with single points and forces by B3LYP-D4 in C-PCM water in PySCF, 3 runs (22 to 25 atoms): 567 to 1,268 s each on 16 vCPUs (AMD EPYC).", "a search by a learned potential (OrbMol-v2, with a cheap continuum), with single points by B3LYP-D4 in C-PCM water in PySCF, 2 runs (3 to 6 atoms): 18 to 52 s each on 8 vCPUs (AMD EPYC).", "relaxation of the likeliest forms by B3LYP-D4 in C-PCM water, in PySCF, 2 runs (3 to 6 atoms): 17 to 27 s each on 4 vCPUs (AMD EPYC).", "vibrations by B3LYP-D4 in C-PCM water, in PySCF, 2 runs (3 to 6 atoms): 5 to 36 s each on 4 vCPUs (AMD EPYC).", "def2-TZVPD single points in PySCF, in four functionals in SMD water, and in ωB97M-V also in C-PCM and a vacuum, 6 runs (3 to 22 atoms): 11 to 1,487 s each on 4 vCPUs (AMD EPYC, Intel Xeon).", "vibrations by B3LYP-D4 in C-PCM water, in PySCF, 2 runs (19 atoms): 583 to 1,124 s each on 16 vCPUs (AMD EPYC, Intel Xeon).", "a search of outer waters by a learned potential (OrbMol-v2, with a cheap continuum), 5 runs (42 to 55 atoms): 415 to 819 s each on 32 vCPUs (AMD EPYC, Intel Xeon).", "relaxation with outer waters by B3LYP-D4 in C-PCM water, in PySCF, 3 runs (55 atoms): 998 to 1,544 s each on 32 vCPUs (AMD EPYC).", "vibrations with outer waters by B3LYP-D4 in C-PCM water, in PySCF, 11 runs (42 to 55 atoms): 1,340 to 2,508 s each on 32 vCPUs (AMD EPYC, Intel Xeon).", "def2-TZVPD single points in PySCF, in three functionals in SMD water, 2 runs (55 atoms): 1,326 to 1,848 s each on 32 vCPUs (AMD EPYC, Intel Xeon).", "relaxation with outer waters by B3LYP-D4 in C-PCM water, in PySCF, 3 runs (42 atoms): 591 to 2,362 s each on 16 vCPUs (AMD EPYC, Intel Xeon).", "def2-TZVPD single points in PySCF, in three functionals in SMD water, 3 runs (42 atoms): 539 to 714 s each on 16 vCPUs (AMD EPYC).", "a search by a learned potential (OrbMol-v2, with a cheap continuum and a closed-shell stand-in for the centre), with single points by B3LYP-D4 in C-PCM water in PySCF (25 atoms): 981 s on 16 vCPUs (AMD EPYC).", "relaxation of the likeliest forms by B3LYP-D4 in C-PCM water, in PySCF (16 atoms): 170 s on 8 vCPUs (AMD EPYC).", "def2-TZVPD single points in PySCF, in four functionals in SMD water, and in ωB97M-V also in C-PCM and a vacuum, 4 runs (19 to 22 atoms): 645 to 1,097 s each on 8 vCPUs (AMD EPYC).", "a search of outer waters by a learned potential (OrbMol-v2, with a cheap continuum), with a closed-shell stand-in for the centre (55 atoms): 764 s on 32 vCPUs (Intel Xeon)."]}